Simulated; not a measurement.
{"formula": "Lu7Te", "space_group": "Cmcm", "property": "plasma frequency and Fermi velocity", "method": {"name": "r²SCAN", "program": "The DFT code and BoltzTraP2 26.3.1", "known_error": "In our tests on 28 metals, its plasma frequencies missed the measured ones by 13% in the median and were mostly too high, most of all in the magnets Fe and FeSn, at 1.7 and 2.6 times the measured."}, "notes": ["BoltzTraP2 interpolated the bands from 110 irreducible k-points. The sums over the Fermi surface are at 300 K, without spin–orbit coupling. The plasma frequency is Drude's, unscreened. All electrons are taken to have one mean free path λ, which isn't calculated. Correlations that make electrons heavier are left out."], "structure": {"cell": {"a": 3.74, "b": 12.182, "c": 19.732}, "sites": [["Lu", "4c", 0, 0.0631, 0.25], ["Lu", "8f", 0, 0.1435, 0.012], ["Lu", "8f", 0, 0.2537, 0.6445], ["Lu", "8f", 0, 0.482, 0.1082], ["Te", "4c", 0, 0.352, 0.25]], "relaxed_in": "r²SCAN", "starting_structure": "a measured one from the Crystallography Open Database"}, "values": {"plasma_frequency_eV": 2.01, "rms_fermi_velocity_1e5_m_per_s": 2.16, "resistivity_times_mean_free_path_1e-16_ohm_m2": 28.5, "lowest_plasma_frequency_eV": 1.12, "highest_plasma_frequency_eV": 3.07, "resistivity_times_mean_free_path_along_best_axis_1e-16_ohm_m2": 13.0, "resistivity_times_mean_free_path_along_worst_axis_1e-16_ohm_m2": 77.6}, "ground_state": {"method": "r²SCAN", "program": "dft", "energy_above_hull_meV_per_atom": 14, "magnetic_order": "none"}, "notes_on_the_results": {"notes": ["The plasma frequency is 3.07 eV along a, 1.19 along b and 1.12 along c, with a root mean square of 2.01. On their own k-mesh, these sums have 0.93 states per eV and atom at the Fermi level.", "The resistivity times λ is 13.0 × 10⁻¹⁶ Ω m² along a, 64.4 along b and 77.6 along c, with a harmonic mean of 28.5."]}, "run_times": {"this_property": ["r²SCAN single point with band energies, 3 runs (16 atoms, 96 k-points): from 35 s (bands at 110 k-points) to 75 s (bands at 320 k-points) on 16 vCPUs, summing to 2.7 min.", "BoltzTraP2, band interpolation and Boltzmann transport, 2 runs (16 atoms): 3 s (13 bands, 54 irreducible k-points) and 3 s (14 bands, 110 irreducible k-points) on 4 vCPUs (Intel Xeon).", "Together these used 43 vCPU-minutes."]}}